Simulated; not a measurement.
{"formula": "Cs2BiCuCl6", "space_group": "Fm-3m", "property": "orbital make-up of the electronic states", "method": {"name": "r²SCAN+rVV10, with Löwdin's projections of the states", "program": "our DFT code", "known_error": "In our tests on 61 crystals, our DFT code and VASP agreed within 0.05 eV on a centre and 1 point on a share nine times in ten, but another choice of orbitals often changes a share by 10 to 60% of itself, and typically moves a centre by 0.1 eV, or by 0.3 for an early metal's d and 0.7 for a metal's p."}, "notes": ["Our DFT code projects the states on free atoms' orbitals, made orthogonal by Löwdin's method, and our own script averages over energy, so counts and shares are approximate.", "A shell's centre is the mean energy of the middle 80% of its filled states, over all its element's atoms, and its marks are the means around their 10% and 90% points. Its count includes its share of the bonds, so a formally empty shell has one too.", "Energies are from the valence-band top, and states are counted down to −12 eV, or −17 for Cs 5p, Bi 6s, Bi 6p and Cl 3p. A shell may have gaps between its marks, so its centre is a mean and needn't be a level. Weight in a distant band can pull a mark far out, and the centre too.", "The shares of the highest filled and the lowest empty state are means over any states that are degenerate with them. Those within 0.3 eV can differ, since a flatter band nearby can outweigh that state.", "The rest of the states lies in shells that aren't named, such as most elements' outer s, or in no orbital, as between the atoms. Most metals' empty p shells aren't projected on, so their neighbours' counts and shares take in part of that weight.", "The empty d shell of Cs isn't projected on, so the other atoms' shares take in part of that weight.", "These states are calculated without spin–orbit coupling, which would split Bi 6p and Cs 5p.", "The remaining notes are on the crystal's structure and ground state.", "r²SCAN binds monovalent Cu in halides too weakly against divalent Cu and the metal, by 0.3 to 0.5 eV for each Cu atom in our tests against measurement. So it makes the real CuCl, CuBr and CuI unstable, and halides with less Cu too stable.", "r²SCAN+rVV10 puts Cu's and Ag's filled d levels too high, so such a compound's gap is typically 1 to 2 eV too narrow, and can close.", "With spin–orbit coupling a gap in r²SCAN+rVV10 is usually too narrow, so it needn't be nearer the real one than the gap without."], "values": {"filled_shells": {"Cs 5p": {"electrons_per_atom": 6.0, "centre_eV": -8.38, "lower_mark_eV": -8.5, "upper_mark_eV": -8.1}, "Bi 6s": {"electrons_per_atom": 2.0, "centre_eV": -10.78, "lower_mark_eV": -14.7, "upper_mark_eV": -3.3}, "Bi 6p": {"electrons_per_atom": 1.9, "centre_eV": null, "lower_mark_eV": null, "upper_mark_eV": -1.7}, "Cu 3d": {"electrons_per_atom": 9.8, "centre_eV": -1.05, "lower_mark_eV": -2.9, "upper_mark_eV": -0.5}, "Cl 3p": {"electrons_per_atom": 5.6, "centre_eV": -3.79, "lower_mark_eV": -5.6, "upper_mark_eV": -2.8}}, "shares_within_0.3_eV_of_the_valence_band_top_percent": {"Cu 3d": 66, "Cl 3p": 26, "Bi 6s": 3, "Bi 6p": 2, "the rest": 2}, "shares_within_0.3_eV_of_the_conduction_band_bottom_percent": {"Bi 6p": 57, "Cl 3p": 9, "Cu 3d": 1, "the rest": 32}, "shares_of_the_highest_filled_state_percent": {"Cu 3d": 64, "Cl 3p": 31, "Bi 6s": 4, "the rest": 1}, "shares_of_the_lowest_empty_state_percent": {"Bi 6p": 58, "Cl 3p": 6, "Cu 3d": 1, "the rest": 35}}, "structure": {"cell": {"a": 10.408}, "sites": [["Cs", "8c", 0.25, 0.25, 0.25], ["Bi", "4a", 0, 0, 0], ["Cu", "4b", 0.5, 0.5, 0.5], ["Cl", "24e", 0.261, 0, 0]], "relaxed_in": "r²SCAN+rVV10", "starting_structure": "a calculated one from the Materials Project"}, "ground_state": {"method": "r²SCAN+rVV10", "program": "our DFT code", "energy_above_hull_meV_per_atom": 2, "magnetic_order": "none"}, "notes_on_the_results": {"notes": ["Part of Bi 6p lies far down, among the s bands, which pull its lower mark down to −16.1 eV, and can pull its centre too, which comes out at −6.50 eV, so neither is given as a value.", "The highest energy at which Cs 5p holds most of the states is −8.25 eV, and the next band begins 1.65 eV above that."]}, "run_times": {"this_property": ["Our DFT code, r²SCAN+rVV10 single point with density of states (10 atoms, 4×4×4 k-mesh, 9×9×9 k-mesh for the density of states): 13 s on 16 vCPUs (Intel Xeon)."]}}